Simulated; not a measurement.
{"formula": "AgIn2AsS2", "space_group": "I-4m2", "property": "shifts of the vibrations at Γ with pressure", "method": {"name": "harmonic modes at Γ, from force constants by displacements in r²SCAN+rVV10, in cells with 1% less and more volume, with the shape and atoms relaxed", "program": "The DFT code, with our own scripts for the modes and their slopes", "known_error": "In our tests on 14 insulators without moments, half of 62 measured slopes, all under 10 cm⁻¹ per GPa, were met within 0.4, and nine in ten within 1.1."}, "notes": ["A Grüneisen parameter is −d ln ν/d ln V, and a slope is that times the frequency over the bulk modulus, both at zero pressure and 0 K.", "Under 50 cm⁻¹ neither a Grüneisen parameter nor a slope counts as a value, since a small error in the forces can change them much.", "In our tests, two codes' Grüneisen parameters differed by up to 0.15 for lines above 170 cm⁻¹, and mostly by up to 0.4 for those from 90 to 150, and none under 90 was compared. For a line near 90 cm⁻¹ that pressure softens fast, they were −5.9 and −4.4.", "Polar modes are taken at their transverse frequencies.", "The remaining notes are on the crystal's structure and ground state.", "r²SCAN+rVV10 puts Cu's and Ag's filled d levels too high, so such a compound's gap is typically 0.6 to 1.1 eV too narrow, and can close."], "values": {"highest_mode_slope_cm-1_per_GPa": 6.0, "highest_mode_gruneisen_parameter": 1.22, "least_gruneisen_parameter_of_modes_from_50_cm-1": 1.12, "modes": [{"frequency_cm-1": 34, "symmetry": "E", "allowed_in": "Raman and infrared", "gruneisen_parameter": null, "slope_cm-1_per_GPa": null, "kinetic_energy_and_motion": "Ag 64%, In 20%"}, {"frequency_cm-1": 49, "symmetry": "E", "allowed_in": "Raman and infrared", "gruneisen_parameter": null, "slope_cm-1_per_GPa": null, "kinetic_energy_and_motion": "In 79%"}, {"frequency_cm-1": 97, "symmetry": "B2", "allowed_in": "Raman and infrared", "gruneisen_parameter": 2.0, "slope_cm-1_per_GPa": 3.2, "kinetic_energy_and_motion": "Ag 76%"}, {"frequency_cm-1": 137, "symmetry": "A1", "allowed_in": "Raman", "gruneisen_parameter": 1.4, "slope_cm-1_per_GPa": 3.2, "kinetic_energy_and_motion": "In 83%, S 17%"}, {"frequency_cm-1": 202, "symmetry": "E", "allowed_in": "Raman and infrared", "gruneisen_parameter": 2.6, "slope_cm-1_per_GPa": 8.6, "kinetic_energy_and_motion": "S 83%; stretches Ag–S"}, {"frequency_cm-1": 226, "symmetry": "E", "allowed_in": "Raman and infrared", "gruneisen_parameter": 1.24, "slope_cm-1_per_GPa": 4.6, "kinetic_energy_and_motion": "As 63%, In 33%"}, {"frequency_cm-1": 229, "symmetry": "B2", "allowed_in": "Raman and infrared", "gruneisen_parameter": 1.12, "slope_cm-1_per_GPa": 4.2, "kinetic_energy_and_motion": "As 74%, In 17%"}, {"frequency_cm-1": 258, "symmetry": "B2", "allowed_in": "Raman and infrared", "gruneisen_parameter": 1.37, "slope_cm-1_per_GPa": 5.8, "kinetic_energy_and_motion": "S 78%, In 20%; stretches In–S and Ag–S"}, {"frequency_cm-1": 279, "symmetry": "E", "allowed_in": "Raman and infrared", "gruneisen_parameter": 1.68, "slope_cm-1_per_GPa": 7.7, "kinetic_energy_and_motion": "S 82%, In 16%; stretches In–S"}, {"frequency_cm-1": 299, "symmetry": "A1", "allowed_in": "Raman", "gruneisen_parameter": 1.22, "slope_cm-1_per_GPa": 6.0, "kinetic_energy_and_motion": "S 83%, In 17%; stretches In–S and Ag–S"}], "bulk_modulus_GPa": 61, "percent_change_of_axes_for_1_percent_of_volume": {"a": 0.3, "c": 0.4}}, "structure": {"cell": {"a": 4.153, "c": 17.762}, "sites": [["Ag", "2a", 0, 0, 0], ["In", "4e", 0, 0, 0.3378], ["As", "2c", 0, 0.5, 0.25], ["S", "4f", 0, 0.5, 0.5826]], "relaxed_in": "r²SCAN+rVV10", "starting_structure": "a calculated one, made by putting other elements into a structure from the Materials Project or the Crystallography Open Database and relaxing it with the learned potential PET-OMat"}, "ground_state": {"method": "r²SCAN+rVV10", "program": "dft", "energy_above_hull_meV_per_atom": 54, "magnetic_order": "none"}, "notes_on_the_results": {"notes": ["A separate calculation of its harmonic spectrum, by frozen waves, found no imaginary mode at its own wavevectors."]}, "run_times": {"this_property": ["r²SCAN+rVV10 relaxation in a fixed cell, 5 runs (6 atoms, 243 k-points): from 12 s (1 step) to 27 s (4 steps) on 4 vCPUs (AMD EPYC), summing to 90 s.", "r²SCAN+rVV10 finite-difference Γ-point phonons with their ground state, 4 runs (6 atoms): from 43 s (243 k-points) to 2.5 min (1,125 k-points) on 16 vCPUs (AMD EPYC), summing to 6.9 min.", "Together these used 1.9 vCPU-hours."]}}